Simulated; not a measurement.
{"step": "COOH* → CO2* + H*", "face": "W(110)", "about": "Part of a network of reactions for the thermal atomic layer deposition of W on itself. The slab was cut from the crystal at rev-vdW-DF2's lattice (a = 3.172 Å), and is 6.7 Å thick, with its lowest 50% of atoms held. In rev-vdW-DF2's tests of this slab with Cl, CO and an adatom, a finer k-mesh than the energies' moved an energy of adsorption by up to 0.04 eV (2.1%), a wider cell (where the site was the same) by 0.010 eV (0.5%), and more held layers by 0.02 eV (0.8%), where the percentages are of those energies' mean size.", "method": "Plane-wave PAW DFT in our DFT code. rev-vdW-DF2 made the structures and vibrations, from starts that learned potentials proposed, and r²SCAN+rVV10, optB88-vdW and RPBE are single points on those structures. optB88-vdW is close kin to rev-vdW-DF2, so their agreement shows little, and RPBE has no dispersion, so it binds large fragments too weakly. A star marks what is adsorbed. Each fragment is alone in its cell on a clean face, where a film that grows is crowded and rough. Energies are electronic, with no zero-point energy unless they say so. The slab is W64, with its lowest 32 atoms held, in a cell of 1.14 nm² by 22.5 Å, with a dipole correction. Its k-mesh is 3×3 for structures and 3×3 for energies, which are extrapolated from a Gaussian smearing of 0.2 eV. Each energy had a search for lower electronic states. rev-vdW-DF2's also tested for a magnet, and the other methods have spin only where it found one. Wavenumbers are with the slab held still, so by the reduced mass the stretch of a bond to one of its atoms is too low, by up to about half where that atom is much the lighter. Reactants and products are each at their lowest found, and apart, from runs that aren't among those timed here. Atoms count as bonded within 1.22 times the sum of their covalent radii plus 0.1 Å, and hollows of different stacking aren't told apart.", "search": "The learned potential PET-MAD began 18 scans and 40 guesses with the bonds half made, and refined the lowest, which it also tried at 24 other places. Another learned potential climbed from 32 copies of the lowest tops. DFT tried 3 of the lowest paths, and a lower one may exist. Moves between sites and conformers are taken to be faster than the step. One calculator jumped between all these structures, which is the likely cause of any warning on its trajectory's energy.", "known_errors": ["Against 15 barriers of small molecules on Ru, Rh, Ir and NiAl, derived from measurements (three are those of functionals that match molecular beams, one of them RPBE), the mean absolute error was 0.41 eV (46% of the mean size) in rev-vdW-DF2, 0.50 (55%) in r²SCAN+rVV10, 0.35 (39%) in optB88-vdW and 0.16 (18%) in RPBE. On average rev-vdW-DF2 put the 7 from the gas 0.56 eV (77%) too low, the 5 splittings on the surface 0.29 eV (31%) too low and the 3 recombinations 0.28 eV (22%) too high. In rev-vdW-DF2, 29 differences between them of over 0.2 eV (0.87 on average) were 58% off, and 86% had the right sign. So rev-vdW-DF2 missed our pass mark (0.2 eV and 25%, with differences under 50% off and 85% right in sign). RPBE met it. Trends between faces are barely tested. No measured case had a halogen, a precursor or a large ligand, or was on Mo or a silicide.", "A random 162 steps were searched again on PET-MAD alone, about three times as hard and from another seed. In rev-vdW-DF2 its top was over 0.1 eV lower (about 14% of a typical barrier) in 24, and that much higher in 11. Only 10 of the lower ones were converged saddles that lead to the products, and those were at most 0.5 eV lower.", "As a test of the program alone, VASP made r²SCAN+rVV10 single points on the same structures for 1099 steps of smaller fragments without spin. Its barriers differed from our DFT code's by a mean 0.004 eV (0.6% of their mean size), and by at most 0.03."], "outcome": "The top is a saddle that was converged on DFT's forces, with a negative curvature along its mode. DFT relaxations from its two sides gave the structures before and after it. Those could stop at 0.05 eV/Å, so either may be a shelf and no true minimum.", "top_above_the_reactants_eV": {"rev-vdW-DF2": 0.7, "r²SCAN+rVV10": 0.72, "optB88-vdW": 0.76, "RPBE": 0.86, "range": "0.16 eV, 21% of their mean size (0.06 eV without RPBE)"}, "reaction_energy_eV": {"rev-vdW-DF2": -0.85, "r²SCAN+rVV10": -0.95, "optB88-vdW": -0.84, "RPBE": -0.72, "range": "0.23 eV, 27% of their mean size (0.11 eV without RPBE)", "signs": "agree"}, "rates": {"about": "By transition-state theory, at kT/h over the highest in free energy of the top and the two sides, with no tunnelling, diffusion or count of equivalent paths. Where two fragments meet, a constant is per site, and is to be multiplied by both coverages. The adsorbate's atoms vibrate harmonically on a rigid slab, with imaginary modes and those under 50 cm⁻¹ raised to that, which understates the entropy of what is loosely bound.", "°C": [200, 300, 400], "forward": {"rev-vdW-DF2_zero_point_change_to_the_top_eV": -0.21, "rev-vdW-DF2_prefactor_over_the_top_at_300_°C_per_s": "2.6e+12", "log10_rate_constant_per_s": {"rev-vdW-DF2": [7.1, 8.1, 8.8], "r²SCAN+rVV10": [6.9, 7.9, 8.6], "optB88-vdW": [6.5, 7.5, 8.3], "RPBE": [5.5, 6.7, 7.6], "range": [1.6, 1.4, 1.2], "range_without_RPBE": [0.6, 0.6, 0.5]}}, "backward": {"rev-vdW-DF2_zero_point_change_to_the_top_eV": -0.06, "rev-vdW-DF2_prefactor_over_the_top_at_300_°C_per_s": "1.2e+13", "log10_rate_constant_per_s": {"rev-vdW-DF2": [-2.8, 0.0, 2.0], "r²SCAN+rVV10": [-4.2, -1.1, 1.0], "optB88-vdW": [-3.4, -0.4, 1.6], "RPBE": [-3.1, -0.2, 1.8], "range": [1.4, 1.1, 1.0], "range_without_RPBE": [1.4, 1.1, 1.0]}}}, "in_rev-vdW-DF2": {"apart": {"COOH*": "O to 2 W; C to 2 W", "H*": "H to 3 W", "CO2*": "O to 2 W; C to 3 W; O to 1 W"}, "along_the_path": {"before": {"eV_against_the_top_on_the_structures_mesh": -0.67, "parting_O3–H4_Å": 0.99, "bonded": "O to 2 W; C to 3 W"}, "top": {"eV_against_the_top_on_the_structures_mesh": 0.0, "parting_O3–H4_Å": 1.29, "bonded": "O to 2 W; C to 3 W; O to 1 W"}, "after": {"eV_against_the_top_on_the_structures_mesh": -1.49, "parting_O3–H4_Å": 3.47, "bonded": "O to 2 W; C to 3 W; O to 1 W; H to 3 W"}}, "at_the_top": {"bonds_to_the_slab_Å": {"O1–W(s)": [2.14, 2.24], "C2–W(s)": [2.11, 2.42, 2.48], "O3–W(s)": [2.25]}, "own_bonds_Å": {"O1–C2": 1.39, "C2–O3": 1.37}, "bader_charge_e": -1.4, "bader_charges_e": {"O1": -1.07, "C2": 0.55, "O3": -1.02, "H4": 0.15}, "work_function_eV": {"clean": 5.02, "with_it": 5.17}, "d_band_centre_of_the_bonded_atoms_when_clean_eV": 0.0, "largest_move_of_a_slab_atom_Å": 0.11, "wavenumbers_cm-1": "1490i 165 232 267 336 367 450 597 730 940 1025 1207", "structure_Å": "O1 0.00 0.00 1.67; C2 1.38 0.03 1.52; O3 2.03 -0.97 2.18; H4 1.49 -2.03 1.67; W(s) -0.02 -1.33 -0.01; W(s) -0.89 1.31 0.08; W(s) 2.83 -1.28 0.10; W(s) 1.96 1.39 0.02"}}, "run_times": ["a search for a fragment's poses with the learned potential PET-MAD (68 atoms): 405 s on 16 vCPUs (Intel Xeon).", "a search for a step's saddles with the learned potential PET-MAD (68 atoms): 505 s on 16 vCPUs (Intel Xeon).", "rev-vdW-DF2 search for a saddle and its ends in our DFT code, with the learned potential PET-MAD choosing the steps (68 atoms): 1,708 s on 16 vCPUs (AMD EPYC).", "rev-vdW-DF2 relaxation of a slab in our DFT code (64 atoms): 78 s on 16 vCPUs (Intel Xeon).", "rev-vdW-DF2 single point on a slab in our DFT code, with a search for lower electronic states, 3 runs (64 to 68 atoms): 35 to 337 s each on 16 vCPUs (AMD EPYC).", "r²SCAN+rVV10 single point on a slab in our DFT code, with a search for lower electronic states, 2 runs (64 to 68 atoms): 196 to 575 s each on 16 vCPUs (Intel Xeon).", "optB88-vdW single point on a slab in our DFT code, with a search for lower electronic states, 2 runs (64 to 68 atoms): 75 to 156 s each on 16 vCPUs (AMD EPYC, Intel Xeon).", "RPBE single point on a slab in our DFT code, with a search for lower electronic states, 2 runs (64 to 68 atoms): 36 to 45 s each on 16 vCPUs (AMD EPYC).", "searches for saddles and their ends with a learned potential, and not DFT (68 atoms): 13 s on one shared H100.", "rev-vdW-DF2 force constants of an adsorbate by finite differences in our DFT code (68 atoms): 505 s on 16 vCPUs (AMD EPYC)."]}